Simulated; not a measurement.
{"material": "amorphous SiO₂/largely crystalline HfO₂ with an oxide layer of 50% Ce and 50% Dy", "family": "dipole layers between amorphous silica and largely crystalline hafnia", "design": {"dopant": "Ce", "codopant": "Dy", "share": 50}, "added_cations_1e14_per_cm2": {"Ce": 3.63, "Dy": 3.63}, "method": "Learned potentials made this structure. NEP89 quenched the two films, and PET-MAD relaxed them, and then, with every mass set to 25 u, melted the middle of the stack at 5000 K, held it at 3200 K for 4.5 ps, cooled it to 1400 K in 9 ps and then to 100 K, and relaxed it. r²SCAN in our DFT code at 500 eV (PAW, Γ point, dipole correction) then relaxed it for up to 12 steps, towards 0.12 eV/Å. Atoms tagged 0 stayed where the potentials put them, and those tagged 2 moved as one body. The undoped stacks' and crystalline oxides' values were calculated beforehand in our DFT code, with the same PAW files. A threshold shift is the vacuum step of a blank, which is the same stack with a layer of HfO₂, less this stack's. The learned potential is poor for open 4f shells, so it melted Y in place of Dy, and only the DFT relaxation tells the two apart. There Dy is trivalent, with its 4f electrons held in the core, so their levels are left out of the gap.", "check_against_measurements": "This method missed its check: for six elements, differences between mean shifts were 0.32 V off, where 0.25 was allowed and predicting no change gives 0.44. That supports a large change's direction, and not its size. The other quantities are unchecked. No measured shift was compared for Ce. Measured with Dy alone, in other stacks: about −0.25 V from a 1 nm cap, of which an unknown share reached the interface (Van Elshocht et al., Journal of Vacuum Science and Technology B 27, 209, 2009).", "limits": "There is no silicon channel, gate metal or fixed charge, and the layer was put at the interface by hand. The potentials have no explicit long-range electrostatics. PET-MAD's energies favour large dipoles more than r²SCAN's do, so it probably exaggerates differences between layers. The slab's free faces can set its gap. The melt's height is fixed by an assumed volume for each oxide, which the added thickness mostly repeats.", "note": "This is one small glass. Its step scatters from glass to glass by 0.6 to 1.2 V, depending on the layer, so only the mean of many is a prediction. A state's shares are as our DFT code divides it among the atoms, and another division would give other shares.", "caution": "Some of these results are doubtful; see the notes after them.", "zero_of_the_shifts": "The blank only adds HfO₂ to HfO₂, which should shift nothing, yet its vacuum step lies 0.26 ± 0.05 V from that of the stack with no layer, for an unknown cause. So the zero of these shifts is unsure by about that much, and those from the blank were mostly more negative than the measured ones.", "threshold_shift_of_all_cells_V": {"mean": -0.493, "standard_error": 0.064, "cells": 121, "mean_from_the_stack_with_no_layer": -0.224}, "r2SCAN": {"vacuum_step_hafnia_less_silica_eV": -0.41, "slab_gap_eV": 0.963, "highest_filled_state_shares": {"O": 0.96, "Si": 0.0, "Hf": 0.04, "Ce": 0.0, "Dy": 0.0}, "lowest_empty_state_shares": {"O": 0.05, "Si": 0.0, "Hf": 0.0, "Ce": 0.95, "Dy": 0.0}, "threshold_shift_V": -0.929, "largest_force_left_eV_per_angstrom": 0.081, "dopants": {"Ce": {"effective_coordination_number": 5.28, "oxygen_bond_angstrom": 2.262, "share_of_its_oxygens_on_Si": 0.3, "share_of_its_oxygens_on_Hf": 0.65}, "Dy": {"effective_coordination_number": 5.68, "oxygen_bond_angstrom": 2.292, "share_of_its_oxygens_on_Si": 0.73, "share_of_its_oxygens_on_Hf": 0.36}}, "Si_O_Si_bridges": 38, "oxygens_on_one_Si": 20, "O_O_bonds": 0}, "structure_from_the_learned_potentials": {"cell_angstrom": [10.5, 10.5, 29.0], "elements": "O Si O O O O Si O O O Si O O O Si O O Si O Si O Si O O O Si O Si Si O Si Si O O O O Si O O O O O Si O O O O O Si Si Si Si O O O O O O O O Si O O Si Si Si O O Si O Si O Hf O O O Hf Hf Hf O O O Hf Hf O O O Hf Hf O O Hf O O O O Hf O O Hf Hf Hf O O O O O O Hf O Hf O O O O O Hf O Hf Hf O Hf O Hf O O O O O O Hf O Hf O O O O O Hf Hf O O O O O O O Ce Ce O Dy O O O Ce Dy O Ce Dy O O O Dy O O O", "tags": "1010111101100101101110101000101111011100001000010010101001000001011011002222222111221221121211111221122211222111212121212121212122112212121112111111111111111111111111", "positions_angstrom": [[5.145, 1.499, 12.758], [9.276, 6.598, 8.736], [3.542, 9.602, 11.556], [2.996, 5.014, 5.018], [7.242, 2.076, 11.24], [7.441, 7.028, 12.188], [10.118, 4.67, 13.915], [0.426, 9.325, 10.279], [1.563, 6.036, 6.749], [8.876, 6.266, 10.258], [9.953, 10.488, 10.713], [9.256, 2.443, 7.303], [2.486, 1.594, 8.743], [5.156, 3.926, 18.138], [8.118, 1.306, 7.192], [8.336, 10.307, 10.429], [1.583, 3.131, 10.894], [5.619, 5.34, 8.29], [3.297, 4.773, 11.823], [4.517, 9.616, 10.24], [9.565, 3.235, 14.463], [3.418, 9.474, 7.272], [9.817, 7.852, 12.441], [8.483, 7.932, 8.217], [6.189, 9.099, 12.96], [4.455, 5.193, 5.721], [5.246, 6.572, 5.359], [1.819, 4.564, 6.086], [8.741, 2.453, 18.972], [4.248, 5.209, 7.379], [1.462, 8.44, 15.446], [1.211, 2.346, 9.494], [0.847, 5.894, 11.4], [9.028, 5.224, 12.797], [0.328, 7.123, 8.682], [5.587, 8.332, 10.426], [6.071, 7.89, 11.908], [6.313, 3.668, 13.359], [0.644, 3.569, 8.59], [4.739, 2.2, 7.436], [10.146, 8.079, 6.308], [4.772, 8.794, 6.697], [9.032, 6.591, 11.84], [6.522, 4.073, 7.77], [7.016, 1.912, 6.158], [3.622, 9.763, 8.875], [6.17, 6.789, 7.817], [5.605, 0.325, 10.245], [5.922, 2.996, 6.679], [5.887, 7.631, 6.444], [7.117, 0.861, 10.138], [8.675, 8.676, 6.792], [9.983, 0.19, 12.343], [8.685, 10.321, 6.84], [0.013, 1.355, 9.958], [0.257, 4.085, 5.983], [2.465, 3.141, 6.607], [5.043, 6.616, 12.296], [2.119, 8.528, 7.126], [7.323, 1.287, 8.607], [10.026, 3.853, 7.436], [3.101, 0.407, 6.54], [5.366, 3.873, 5.419], [4.163, 5.98, 11.002], [0.922, 7.451, 7.188], [6.632, 2.168, 12.755], [2.582, 1.465, 13.53], [9.201, 5.213, 7.837], [1.645, 4.568, 11.685], [5.192, 5.332, 9.876], [3.167, 1.871, 7.287], [7.318, 8.254, 5.954], [9.812, 2.382, 22.452], [8.457, 9.386, 23.912], [3.206, 5.882, 23.922], [8.456, 5.881, 23.914], [9.824, 5.881, 22.445], [7.155, 4.129, 23.551], [9.824, 9.383, 22.444], [4.481, 1.574, 15.348], [2.498, 9.555, 19.703], [1.782, 7.057, 19.427], [1.91, 7.631, 23.552], [7.161, 7.632, 23.544], [3.117, 1.72, 18.027], [8.398, 0.646, 21.962], [6.007, 2.384, 23.98], [4.895, 1.999, 17.205], [3.649, 7.724, 19.842], [3.148, 4.124, 21.971], [2.69, 4.888, 18.229], [1.902, 0.634, 23.559], [0.571, 0.366, 18.635], [7.622, 6.695, 18.022], [4.576, 2.125, 20.277], [4.801, 9.338, 20.423], [2.182, 1.115, 19.611], [0.754, 2.382, 23.982], [5.677, 4.13, 22.167], [10.014, 10.35, 16.907], [3.768, 3.981, 19.724], [4.572, 5.882, 22.45], [0.428, 4.129, 22.169], [6.016, 5.887, 23.972], [8.08, 5.125, 15.809], [9.898, 2.586, 20.079], [3.16, 7.634, 21.968], [5.676, 0.636, 22.168], [4.56, 2.383, 22.459], [9.542, 8.448, 17.828], [9.301, 6.78, 16.297], [4.393, 5.844, 20.331], [6.017, 9.38, 23.974], [8.401, 3.992, 18.53], [5.687, 7.634, 22.156], [4.386, 7.5, 17.97], [7.155, 0.635, 23.551], [9.211, 1.76, 17.496], [4.571, 9.384, 22.452], [8.48, 7.738, 19.712], [3.198, 2.385, 23.94], [0.879, 8.736, 18.936], [8.399, 4.123, 21.963], [6.915, 4.8, 17.429], [0.765, 5.886, 23.976], [9.632, 6.082, 20.302], [3.206, 9.385, 23.924], [10.215, 0.788, 15.158], [0.428, 0.636, 22.168], [3.147, 0.646, 21.973], [3.56, 5.923, 16.758], [1.941, 3.097, 19.969], [1.903, 4.129, 23.558], [8.448, 2.384, 23.931], [10.442, 5.78, 17.604], [0.439, 7.633, 22.159], [7.426, 1.704, 19.471], [8.412, 7.634, 21.958], [6.108, 0.338, 19.907], [8.302, 1.944, 15.583], [9.917, 9.017, 20.294], [0.764, 9.379, 23.975], [10.277, 8.456, 15.293], [4.935, 9.165, 15.502], [5.567, 5.966, 16.117], [10.455, 5.844, 14.895], [3.519, 4.359, 15.414], [6.21, 8.627, 16.974], [4.102, 10.204, 13.776], [2.244, 7.092, 15.887], [1.543, 8.098, 11.561], [7.604, 1.302, 13.762], [8.044, 10.36, 16.039], [7.707, 7.686, 15.162], [0.438, 4.752, 19.248], [8.556, 9.374, 13.877], [2.094, 8.983, 14.037], [3.914, 3.142, 13.865], [0.496, 1.726, 13.408], [7.144, 9.165, 19.327], [5.539, 0.286, 17.969], [1.03, 4.052, 13.172], [6.761, 5.799, 14.222], [1.435, 9.368, 16.822], [6.769, 2.832, 16.461], [3.126, 7.03, 10.468]]}, "structure_after_r2SCAN": {"cell_angstrom": [10.5, 10.5, 29.0], "elements": "O Si O O O O Si O O O Si O O O Si O O Si O Si O Si O O O Si O Si Si O Si Si O O O O Si O O O O O Si O O O O O Si Si Si Si O O O O O O O O Si O O Si Si Si O O Si O Si O Hf O O O Hf Hf Hf O O O Hf Hf O O O Hf Hf O O Hf O O O O Hf O O Hf Hf Hf O O O O O O Hf O Hf O O O O O Hf O Hf Hf O Hf O Hf O O O O O O Hf O Hf O O O O O Hf Hf O O O O O O O Ce Ce O Dy O O O Ce Dy O Ce Dy O O O Dy O O O", "tags": "1010111101100101101110101000101111011100001000010010101001000001011011002222222111221221121211111221122211222111212121212121212122112212121112111111111111111111111111", "positions_angstrom": [[5.242, 1.45, 12.596], [9.276, 6.598, 8.736], [3.633, 9.541, 11.506], [2.996, 5.014, 5.018], [7.368, 2.037, 11.162], [7.516, 6.993, 12.106], [10.206, 4.587, 13.8], [0.539, 9.346, 10.153], [1.563, 6.036, 6.749], [8.888, 6.186, 10.222], [10.023, 10.447, 10.638], [9.256, 2.443, 7.303], [2.486, 1.594, 8.743], [5.347, 3.816, 17.897], [8.118, 1.306, 7.192], [8.413, 10.244, 10.343], [1.729, 3.151, 10.818], [5.619, 5.34, 8.29], [3.361, 4.81, 11.805], [4.581, 9.57, 10.184], [9.668, 3.136, 14.296], [3.418, 9.474, 7.272], [9.89, 7.822, 12.32], [8.483, 7.932, 8.217], [6.316, 9.112, 12.815], [4.455, 5.193, 5.721], [5.246, 6.572, 5.359], [1.819, 4.564, 6.086], [8.945, 2.388, 18.739], [4.248, 5.209, 7.379], [1.616, 8.318, 15.205], [1.236, 2.358, 9.481], [0.893, 5.886, 11.336], [9.086, 5.173, 12.72], [0.328, 7.123, 8.682], [5.651, 8.278, 10.325], [6.164, 7.873, 11.811], [6.408, 3.605, 13.239], [0.644, 3.569, 8.59], [4.739, 2.2, 7.436], [10.146, 8.079, 6.308], [4.772, 8.794, 6.697], [9.111, 6.544, 11.776], [6.522, 4.073, 7.77], [7.016, 1.912, 6.158], [3.622, 9.763, 8.875], [6.17, 6.789, 7.817], [5.676, 0.265, 10.211], [5.922, 2.996, 6.679], [5.887, 7.631, 6.444], [7.185, 0.799, 10.11], [8.675, 8.676, 6.792], [10.064, 0.076, 12.265], [8.685, 10.321, 6.84], [0.044, 1.396, 10.013], [0.257, 4.085, 5.983], [2.465, 3.141, 6.607], [5.112, 6.637, 12.247], [2.119, 8.528, 7.126], [7.323, 1.287, 8.607], [10.026, 3.853, 7.436], [3.101, 0.407, 6.54], [5.366, 3.873, 5.419], [4.216, 6.003, 10.974], [0.922, 7.451, 7.188], [6.733, 2.104, 12.658], [2.694, 1.392, 13.371], [9.201, 5.213, 7.837], [1.719, 4.579, 11.614], [5.234, 5.312, 9.875], [3.167, 1.871, 7.287], [7.318, 8.254, 5.954], [10.104, 2.269, 22.147], [8.75, 9.272, 23.608], [3.499, 5.768, 23.618], [8.749, 5.768, 23.609], [10.117, 5.767, 22.14], [7.448, 4.016, 23.247], [10.117, 9.27, 22.139], [4.635, 1.471, 15.124], [2.727, 9.422, 19.465], [2.065, 6.93, 19.097], [2.202, 7.518, 23.248], [7.454, 7.519, 23.239], [3.301, 1.577, 17.778], [8.691, 0.532, 21.657], [6.3, 2.27, 23.676], [5.069, 1.898, 16.981], [3.899, 7.609, 19.576], [3.441, 4.011, 21.666], [2.889, 4.746, 17.991], [2.195, 0.52, 23.255], [0.792, 0.244, 18.4], [7.788, 6.604, 17.802], [4.845, 2.007, 19.971], [5.074, 9.218, 20.104], [2.394, 0.975, 19.387], [1.047, 2.269, 23.677], [5.97, 4.016, 21.863], [10.214, 10.248, 16.714], [3.991, 3.861, 19.485], [4.865, 5.769, 22.145], [0.721, 4.016, 21.864], [6.309, 5.774, 23.667], [8.254, 5.044, 15.595], [10.138, 2.482, 19.809], [3.453, 7.521, 21.663], [5.969, 0.523, 21.863], [4.853, 2.27, 22.154], [9.752, 8.326, 17.59], [9.465, 6.703, 16.108], [4.66, 5.737, 20.029], [6.31, 9.267, 23.669], [8.627, 3.92, 18.27], [5.98, 7.52, 21.851], [4.634, 7.387, 17.688], [7.448, 0.521, 23.246], [9.414, 1.666, 17.292], [4.864, 9.27, 22.147], [8.726, 7.631, 19.468], [3.491, 2.272, 23.636], [1.135, 8.597, 18.661], [8.692, 4.01, 21.658], [7.089, 4.702, 17.21], [1.058, 5.772, 23.671], [9.915, 5.988, 20.002], [3.498, 9.272, 23.619], [10.377, 0.699, 14.97], [0.721, 0.523, 21.864], [3.44, 0.532, 21.668], [3.73, 5.816, 16.54], [2.18, 2.952, 19.738], [2.196, 4.016, 23.254], [8.741, 2.27, 23.626], [10.642, 5.689, 17.35], [0.732, 7.519, 21.854], [7.622, 1.672, 19.24], [8.704, 7.521, 21.654], [6.358, 0.251, 19.655], [8.461, 1.832, 15.427], [10.181, 8.896, 20.017], [1.057, 9.266, 23.67], [10.441, 8.352, 15.078], [5.1, 9.057, 15.314], [5.715, 5.786, 15.882], [10.63, 5.778, 14.716], [3.615, 4.217, 15.253], [6.43, 8.555, 16.794], [4.235, 10.151, 13.674], [2.434, 6.981, 15.623], [1.607, 8.109, 11.499], [7.682, 1.203, 13.64], [8.223, 10.248, 15.872], [7.828, 7.62, 15.015], [0.664, 4.592, 18.971], [8.664, 9.322, 13.741], [2.221, 8.872, 13.795], [4.012, 3.074, 13.657], [0.608, 1.657, 13.236], [7.424, 9.099, 19.032], [5.779, 0.202, 17.704], [1.11, 3.988, 13.054], [6.905, 5.716, 14.045], [1.645, 9.254, 16.569], [6.935, 2.747, 16.242], [3.175, 7.021, 10.398]]}, "notes_on_the_results": {"known_limit": "Where our DFT code holds a lanthanide's 4f shell in the core, it uses pslibrary's PAW files with an added f projector. That projector was set by agreement with VASP, so a repeat in VASP isn't wholly independent. "}, "run_times": ["melt and quench of 2 cells with the learned potential PET-MAD, 64 runs (166 atoms): 2,069 to 6,482 s each on 4 vCPUs (AMD EPYC, Intel Xeon).", "r²SCAN relaxation in our DFT code, 128 runs (166 atoms): 449 to 12,205 s each on 16 vCPUs (AMD EPYC, Intel Xeon).", "HSE06 single point in our DFT code, 3 runs (166 atoms): 586 to 864 s each on 16 vCPUs (AMD EPYC, Intel Xeon)."]}